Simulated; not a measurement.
{"formula": "K3AlP2", "space_group": "P-1", "property": "point defect", "of": {"defect": "interstitial H"}, "method": {"name": "HSE06 supercell at one k-point, with the atoms held where r²SCAN+rVV10 left them after a search in PBEsol, and corrected for its size", "program": "VASP 6.6.1, with our DFT code for the band gap and the permittivities, and pydefect 0.10.1 for the correction", "known_error": "Hydrogen's levels were 0.09 eV from measured ones on average in eight semiconductors."}, "notes": ["Charges from +1 to −1 were calculated, in a supercell of 96 atoms whose images lie 12.3 Å apart. There, at one mean-value k-point, away from Γ, VASP relaxed twelve defect structures with PBEsol, and then, with r²SCAN+rVV10, the best at each charge that the defect held. A relaxation stops, often at its first step in the second functional, once it is predicted to gain under 4 meV more in the first or 8 meV in the second, and that gain is counted. One that runs out of steps may have up to 50 meV left. The size correction (after Kumagai and Oba) uses a static permittivity of 8.7 to 13.0 by axis.", "Only its likeliest places were calculated, so a lower one may have been missed. Only the nearest neighbours are listed, so longer bonds may be left out."], "caution": "Some of these results are doubtful; see the notes after them.", "structure": {"cell": {"a": 8.789, "b": 11.744, "c": 15.141, "alpha": 72.58, "beta": 73.25, "gamma": 71.86}, "sites": [["K", "2i", 0.0134, 0.3792, 0.0851], ["K", "2i", 0.0092, 0.425, 0.6597], ["K", "2i", 0.0367, 0.0813, 0.2432], ["K", "2i", 0.1552, 0.0842, 0.807], ["K", "2i", 0.1785, 0.9197, 0.4719], ["K", "2i", 0.2809, 0.2485, 0.8818], ["K", "2i", 0.31, 0.7624, 0.1821], ["K", "2i", 0.3222, 0.398, 0.194], ["K", "2i", 0.326, 0.6217, 0.482], ["K", "2i", 0.3371, 0.573, 0.7448], ["K", "2i", 0.4642, 0.9004, 0.6504], ["K", "2i", 0.4796, 0.1075, 0.0874], ["Al", "2i", 0.0927, 0.8574, 0.9912], ["Al", "2i", 0.1399, 0.2669, 0.4462], ["Al", "2i", 0.3434, 0.6114, 0.9904], ["Al", "2i", 0.3491, 0.2213, 0.5748], ["P", "2i", 0.0126, 0.7072, 0.6568], ["P", "2i", 0.0911, 0.6615, 0.1056], ["P", "2i", 0.1363, 0.1286, 0.5918], ["P", "2i", 0.1722, 0.0128, 0.0377], ["P", "2i", 0.2805, 0.7803, 0.8576], ["P", "2i", 0.3422, 0.3688, 0.4307], ["P", "2i", 0.406, 0.4092, 0.9604], ["P", "2i", 0.4954, 0.828, 0.318]], "relaxed_in": "r²SCAN+rVV10", "starting_structure": "a measured one from the Crystallography Open Database"}, "values": {"host_band_gap_eV": 1.41, "stable_charges": null, "transition_levels": [{"charges": "+1/-1", "above_valence_band_eV": null, "below_conduction_band_eV": null}]}, "ground_state": {"method": "r²SCAN+rVV10", "program": "our DFT code", "energy_above_hull_meV_per_atom": 0, "magnetic_order": "none"}, "notes_on_the_results": {"notes": ["VASP then ran HSE06 on two of the defect's structures and on the perfect cell, with the atoms held. Those are the states that were stable in r²SCAN or might become so, and the hybrid hasn't tested any other charge. The valence-band top is the perfect cell's highest level, moved by r²SCAN's step from its k-point to the true top, and the gap of 1.4 eV is HSE06's by our DFT code.", "As the Fermi level rises through the gap, the defect's charge seems to go from +1 to −1. (+1/−1) isn't settled: at a charge of 0, the search for a trapped hole found only one that has at most a quarter of its orbital on any one atom, and whose depth this method can't give. Such a carrier can still be a small polaron that one atom shares with its neighbours. By r²SCAN or r²SCAN+rVV10, with the self-interaction taken out, most that we examined had over two thirds of their orbital on seven atoms. Whatever that state's energy, the charges +1 and −1 cross 0.59 eV above the valence-band top and 0.82 eV below the conduction-band bottom, so the acceptor level is at least that deep. The charge of +1 may not be stable at all, since the state at a charge of 0 may lie lower.", "Counting from the valence-band top, the study from r²SCAN+rVV10's energies, in the same gap, has (+1/−1) unsettled at 0.53 eV.", "At a charge of +1, it has 1 P at 1.44 Å. At a charge of −1, it has 1 Al at 1.70 Å and 3 K at 2.46 to 2.57 Å.", "At a charge of −1 at least one starting structure didn't settle, or rearranged the whole cell, and is left out.", "The remaining notes are on the crystal's structure and ground state.", "An estimate puts this formula's other structure higher. It rests on a stored DFT result in our DFT code's r²SCAN, shifted by a fit to the scale of our DFT code's r²SCAN+rVV10. Only the shift depends on a structure that a learned potential relaxed.", "At its size, the gap in r²SCAN+rVV10 is typically 20 to 40% too narrow, by our tests, and can be under half the real one."]}, "run_times": {"this_property": ["Our DFT code, r²SCAN single point, 2 runs (48 atoms): 13 s (8 k-points) and 27 s (32 k-points) on 16 vCPUs (AMD EPYC).", "Our DFT code, r²SCAN single point with band energies, 3 runs (48 atoms): from 16 s (8 k-points, bands at 7 k-points) to 35 s (8 k-points, bands at 40 k-points) on 16 vCPUs, summing to 72 s.", "Our DFT code, HSE06 single point (48 atoms, 4 k-points): 3.8 min on 32 vCPUs (Intel Xeon).", "Our DFT code, r²SCAN DFPT Γ-point phonons, permittivity and Born charges with their ground state (48 atoms, 18 k-points, further k-points of its own for the field's response): 13 min on 16 vCPUs (Intel Xeon).", "pydefect, finite-size charge corrections, 22 runs: 2 to 5 s each on 4 vCPUs, summing to 54 s.", "Its runs, timed or not, include those on the perfect crystal, and the semilocal search for the defect's structures."]}}